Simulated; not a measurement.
{"formula": "CsTlMoBr6", "space_group": "P-31c", "property": "magnetic ground state among collinear orders", "method": {"name": "r²SCAN+U+rVV10 (U = 2.7 eV on Mo)", "program": "dft", "known_error": "On oxides and halides with a U in our tests, it told rightly whether a magnet has a net moment or is an antiferromagnet in 158 of 184, missed measured ordered moments by 0.3 μB on average, and gave an order to 10 of 11 that really have none. Its competing phases and elements may have used any of our builds. Put on one zero, their energies agreed within 0.13 meV per atom in nine of ten, but about one magnetic run in fifty ended in another state."}, "notes": ["The moments are spins alone, and a site's is that within a sphere whose radius is about 0.4 of its atom's shortest bond. That holds only a third to three quarters of a 4d or 5d ion's spin.", "The values with spin–orbit coupling rest on a further run, with no atom moved and the spins started along c. All the others leave it out."], "caution": "Some of these results are doubtful; see the notes after them.", "structure": {"cell": {"a": 7.277, "c": 15.641}, "sites": [["Cs", "2b", 0, 0, 0], ["Tl", "2c", "1/3", "2/3", 0.25], ["Mo", "2d", "2/3", "1/3", 0.25], ["Br", "12i", 0.0387, 0.3799, 0.6523]], "relaxed_in": "r²SCAN+U+rVV10 (U = 2.7 eV on Mo)", "starting_structure": "a calculated one from the Alexandria database"}, "values": {"magnetic_order": "ferromagnetic", "kind_of_order_is_decided_in_this_method": false, "net_moment_μB_per_formula_unit": 2.0, "magnetisation_T": 0.065, "site_moments_μB": {"Tl": -0.23, "Mo": 2.23, "Br": -0.08}, "with_spin_orbit": {"sizes_of_spin_moments_μB": {"Tl": 0.23, "Mo": 2.22}, "net_spin_moment_μB_per_formula_unit": 2.0}, "without_it_on_the_same_k_points": {"sizes_of_spin_moments_μB": {"Tl": 0.23, "Mo": 2.23}, "net_spin_moment_μB_per_formula_unit": 2.0}, "list_of_orders": [{"order": "spins opposed in none of the Mo–Mo pairs at 7.28 Å and all at 8.88 Å", "energy_meV_per_magnetic_atom": -0.1}, {"order": "spins opposed in none of the Mo–Mo pairs at 7.28 Å and half at 8.88 Å", "energy_meV_per_magnetic_atom": 0.0}, {"order": "parallel spins", "energy_meV_per_magnetic_atom": 0}, {"order": "spins opposed in 2/3 of the Mo–Mo pairs at 7.28 Å and 1/3 at 8.88 Å", "energy_meV_per_magnetic_atom": 104}]}, "ground_state": {"method": "r²SCAN+U+rVV10", "program": "dft", "energy_above_hull_meV_per_atom": 88}, "notes_on_the_results": {"notes": ["By their coarse meshes of k-points, the list's energies can be several meV off.", "The magnetic order is undecided, since the lowest states are too close to rank with confidence. One of them has opposed spins and no net moment, and the values are for another.", "No state is clearly lower than this one, of those found from 12 collinear starts. The list's distances and energies, per Mo, are from rougher runs with fewer k-points, on the structure relaxed from parallel spins. With the full k-points, and relaxed only where that promised a gain, the best other state lies 0.1 meV per Mo lower. That is so slight that parallel spins are shown by convention. The gap depends on the order: in r²SCAN+U+rVV10 and on the same k-points, another state, with opposed spins and no net moment, has a gap that is 0.07 eV wider. The list leaves out further states, from +104 up.", "The gap in r²SCAN+U+rVV10 may be too narrow, but a U on Mo or W can also open a gap in a crystal that is really a metal."]}}